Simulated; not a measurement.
{"formula": "AuV2O6", "space_group": "C2/c", "property": "electric field gradients and quadrupole couplings", "method": {"name": "r²SCAN+U (U = 1 eV on V)", "program": "dft", "known_error": "These runs use the DFT code's usual PAW data, as the ground state did."}, "notes": ["The gradients are for atoms at rest. Vzz is the tensor's principal value of largest size. A coupling is the size of eQVzz/h, for the isotope's tabulated quadrupole moment Q (Stone, IAEA, INDC(NDS)-0833, 2021). A site's number counts its element's sites in the structure's order.", "Spin–orbit coupling is left out, which can move the gradients at and beside Au. In our tests it moved some heavy elements' by next to nothing, and Bi's in Bi₂Se₃ by over half.", "The gradients are those of the magnetic state, whose order, uneven filling of the orbitals or slight distortion can give a site a gradient or an asymmetry that the structure's symmetry forbids. Where it makes a site's atoms differ, the largest is given. An NQR line leaves out the hyperfine field of that order, which would split it.", "The remaining notes are on the crystal's structure and ground state.", "r²SCAN+U can choose the wrong magnetic order, or give one to a crystal that really has none."], "caution": "Some of these results are doubtful; see the notes after them.", "values": {"sites": {"Au": {"Vzz_1e21_V_per_m2": 6.88, "asymmetry": 0.82, "Vzz_axis": "along b", "isotope": "197Au", "quadrupole_coupling_size_MHz": 90.9, "highest_NQR_line_MHz": 50.3}, "V": {"Vzz_1e21_V_per_m2": -1.53, "asymmetry": 1.0, "isotope": "51V", "quadrupole_coupling_size_MHz": 1.92, "highest_NQR_line_MHz": 0.368}, "O1": {"Vzz_1e21_V_per_m2": 7.71, "asymmetry": 0.4, "isotope": "17O", "quadrupole_coupling_size_MHz": 4.77, "highest_NQR_line_MHz": 1.39}, "O2": {"Vzz_1e21_V_per_m2": 7.56, "asymmetry": 0.33, "isotope": "17O", "quadrupole_coupling_size_MHz": 4.68, "highest_NQR_line_MHz": 1.37}, "O3": {"Vzz_1e21_V_per_m2": 4.17, "asymmetry": 0.06, "isotope": "17O", "quadrupole_coupling_size_MHz": 2.58, "highest_NQR_line_MHz": 0.773}}}, "structure": {"cell": {"a": 12.216, "b": 8.086, "c": 5.919, "beta": 117.43}, "sites": [["Au", "4e", 0, 0.1793, 0.25], ["V", "8f", 0.2246, 0.3964, 0.2287], ["O", "8f", 0.1248, 0.1444, 0.6274], ["O", "8f", 0.1531, 0.2121, 0.1857], ["O", "8f", 0.178, 0.4865, 0.923]], "relaxed_in": "r²SCAN+U (U = 1 eV on V)", "starting_structure": "a calculated one from the Alexandria database"}, "ground_state": {"method": "r²SCAN+U", "program": "dft", "energy_above_hull_meV_per_atom": 93, "magnetic_order": "antiferromagnetic"}, "notes_on_the_results": {"notes": ["By Löwdin's projections in the DFT code, Au's d orbitals hold 9.18 electrons, and dxy + dx²−y² − (dxz + dyz)/2 − dz² is −0.54, with z along the axis of Vzz. These counts move charge from anions to cations, so they compare only between sites with like neighbours, and to about 0.03 electron. A positive imbalance makes Vzz more positive, but uneven p orbitals, which aren't counted, often outweigh it.", "The gradient at Au is less sure than the known error says. Those of linear gold(I) were 11 to 38% too small, and those of square-planar gold(III) up to 1.9 mm/s off, most of all where the measured one is near zero.", "Where the asymmetry is near 1, Vzz's sign and axis say little.", "The remaining notes are on the crystal's structure and ground state.", "Another structure of this formula, one built by analogy with a form of CuV₂O₆, in space group P-1, lies 41 meV per atom below the crystal.", "The ground state's band edges weren't searched for again with spin–orbit coupling, so its gap with that may be too wide.", "The crystal has moments on Au, which has no U, and in our tests on such compounds the gap in r²SCAN+U was typically a third of HSE06's."]}, "run_times": {"this_property": ["r²SCAN+U single point with electric field gradients (36 atoms, 180 k-points, spin-polarised): 2.8 min on 16 vCPUs (Intel Xeon).", "r²SCAN+U single point (36 atoms, 180 k-points, spin-polarised): 3.4 min on 16 vCPUs (AMD EPYC).", "Together these used 99 vCPU-minutes."]}}